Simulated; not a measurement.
{"formula": "DyAg(C2O4)(SO4)·H2O", "space_group": "C2/m", "property": "effective masses", "method": {"name": "r²SCAN+rVV10 without spin–orbit coupling or phonons, as the bare bands' conductivity masses, averaged over each edge's carriers at 300 K", "program": "Our DFT code and BoltzTraP2 26.3.1"}, "notes": ["A carrier's mass is the harmonic mean over directions.", "The distance to the next band is the least at one k-point, among the states within 0.1 eV of the edge.", "Real 4f levels, which are left out, can lie within the gap, and then take the place of a band edge.", "Values are capped at 50 mₑ. A heavier mass is only rough, and the interpolation's noise can make it far too light.", "Coordinates of k are in the reciprocal axes of the conventional cell.", "The remaining notes are on the crystal's structure and ground state.", "Dy is calculated as trivalent, with its 4f electrons held in the core, so their moment and levels are left out. Its PAW file is pslibrary's, regenerated with an added f projector that was set by agreement with VASP.", "r²SCAN+rVV10 puts Cu's and Ag's filled d levels too high, so such a compound's gap is typically 0.8 to 1.5 eV too narrow, and can close."], "caution": "Some of these results are doubtful; see the notes after them.", "values": {"electron_mass_mₑ": 9.1, "electron_masses_by_direction_mₑ": {"along b": 6.0, "along c": 6.3, "normal to the bc plane": "over 50"}, "electron_density_of_states_mass_mₑ": 9.5, "effective_density_of_conduction_states_at_300_K_per_cm3": 7.3e+20, "conduction_bottom_at": "zone-boundary point k = (0.5, 0.5, −0.5)", "distance_to_the_next_conduction_band_eV": 0.03, "hole_mass_mₑ": 3.2, "hole_masses_by_direction_mₑ": {"along b": 1.8, "at 6° from c": 3.1, "at 6° from the normal to the bc plane": 17}, "hole_density_of_states_mass_mₑ": 7.7, "effective_density_of_valence_states_at_300_K_per_cm3": 5.4e+20, "valence_top_at": "Γ", "distance_to_the_next_valence_band_eV": 0.02}, "structure": {"cell": {"a": 13.518, "b": 6.853, "c": 8.991, "beta": 116.37}, "sites": [["Ag", "4i", 0.0822, 0, 0.1675], ["Dy", "4i", 0.2443, 0, 0.7626], ["H", "4i", 0.3036, 0, 0.4815], ["H", "4i", 0.4169, 0, 0.642], ["C", "4g", 0, 0.3899, 0], ["C", "4i", 0.018, 0, 0.4303], ["S", "4i", 0.3286, 0, 0.2034], ["O", "4i", 0.0564, 0, 0.7162], ["O", "4i", 0.1199, 0, 0.4726], ["O", "4i", 0.2564, 0, 0.0222], ["O", "4i", 0.3366, 0, 0.6014], ["O", "4i", 0.4447, 0, 0.2394], ["O", "8j", 0.0901, 0.3081, 0.0889], ["O", "8j", 0.1985, 0.3267, 0.7216]], "relaxed_in": "r²SCAN+rVV10", "starting_structure": "a calculated one from the Materials Project"}, "ground_state": {"method": "r²SCAN+rVV10", "program": "our DFT code", "energy_above_hull_meV_per_atom": 53, "magnetic_order_without_4f_moments": "none"}, "notes_on_the_results": {"notes": ["Electrons, whose edge lies at the zone-boundary point k = (0.5, 0.5, −0.5): 6.02 mₑ along b, 6.26 along c and 200 normal to the bc plane, with a harmonic mean of 9.07. Their density-of-states mass, with all bands and valleys, is 9.48 mₑ. At the edge's own wavevector, the next band lies 0.20 eV higher. Among the states within 0.1 eV of the edge, that vertical distance falls to about 0.03 eV.", "The valence band comes within 0.02 eV of its top at the zone-boundary point k = (0.5, 0.5, −0.5) too.", "HSE06 puts a band edge in another valley, so the masses may differ from these."], "on_the_method": {"known_error": "We have no test on bands as narrow as its electrons' and holes', whose masses depend strongly on the functional, and whose real carriers often hop as small polarons."}}, "run_times": {"this_property": ["Our DFT code, r²SCAN+rVV10 single point with band energies, 5 runs (32 atoms, 30 k-points): from 21 s (bands at 46 k-points) to 65 s (bands at 268 k-points) on 16 vCPUs (AMD EPYC), summing to 3.8 min.", "BoltzTraP2, band interpolation and Boltzmann transport (32 atoms, 6 bands, 565 irreducible k-points): 4 s on 4 vCPUs (Intel Xeon).", "Together these used 61 vCPU-minutes."]}}